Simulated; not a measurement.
{"formula": "KCd2AtO6", "space_group": "R3", "property": "electric field gradients and quadrupole couplings", "method": {"name": "r²SCAN", "program": "dft", "known_error": "In our tests on 74 crystals, 83 quadrupole couplings of various elements lay typically 10% from the measured ones, and within 25% four times in five, though small ones can be far off."}, "notes": ["The gradients are for atoms at rest. Vzz is the tensor's principal value of largest size. A coupling is the size of eQVzz/h, for the isotope's tabulated quadrupole moment Q (Stone, IAEA, INDC(NDS)-0833, 2021). A site's number counts its element's sites in the structure's order.", "Spin–orbit coupling is left out, which can move the gradients at and beside At. In our tests it moved some heavy elements' by next to nothing, and Bi's in Bi₂Se₃ by over half.", "We haven't compared a gradient at At with measurement, so the known error doesn't cover it.", "The remaining notes are on the crystal's structure and ground state.", "Nearly all the compounds of At from which the hull is built are copies of like elements' compounds, so a missing competing phase is likelier than usual.", "Spin–orbit coupling, left out unless a result names it, is strong in At. In our r²SCAN tests it raised four astatides' formation energies by 0.2 eV per At atom, lowered KAtF₄'s by as much, and narrowed the astatides' gaps by up to 0.9 eV.", "The gap of an oxide of Zn, Cd, In or tetravalent Sn in r²SCAN is often half the real one."], "structure": {"cell": {"a": 5.811, "c": 15.538}, "sites": [["K", "3a", 0, 0, 0], ["Cd", "3a", 0, 0, 0.2124], ["Cd", "3a", 0, 0, 0.7273], ["At", "3a", 0, 0, 0.5221], ["O", "9b", 0.039, 0.3692, 0.1209], ["O", "9b", 0.0907, 0.7083, 0.2705]], "relaxed_in": "r²SCAN", "starting_structure": "a guess, made by putting other elements into another crystal's structure, with its cell estimated from like compounds, by learned potentials and a fit to DFT's volumes"}, "values": {"sites": {"K": {"Vzz_1e21_V_per_m2": 1.78, "asymmetry": 0.0, "Vzz_axis": "along c", "isotope": "39K", "quadrupole_coupling_size_MHz": 2.6, "highest_NQR_line_MHz": 1.3}, "Cd1": {"Vzz_1e21_V_per_m2": 11.2, "asymmetry": 0.0}, "Cd2": {"Vzz_1e21_V_per_m2": -0.079, "asymmetry": 0.0}, "At": {"Vzz_1e21_V_per_m2": 0.42, "asymmetry": 0.0}, "O1": {"Vzz_1e21_V_per_m2": 15.2, "asymmetry": 0.4, "isotope": "17O", "quadrupole_coupling_size_MHz": 9.43, "highest_NQR_line_MHz": 2.75}, "O2": {"Vzz_1e21_V_per_m2": 12.9, "asymmetry": 0.59, "isotope": "17O", "quadrupole_coupling_size_MHz": 7.99, "highest_NQR_line_MHz": 2.26}}}, "ground_state": {"method": "r²SCAN", "program": "dft", "energy_above_hull_meV_per_atom": 94, "magnetic_order": "none"}, "run_times": {"this_property": ["r²SCAN single point with electric field gradients (10 atoms, 320 k-points): 31 s on 4 vCPUs (Intel Xeon)."]}}